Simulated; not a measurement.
{"formula": "MgBeSn2P4", "space_group": "I-4", "property": "point defect", "of": {"defect": "Sb on Sn's site", "site": ["Sn", "2b", 0, 0, 0.5]}, "method": {"name": "r²SCAN supercell at one k-point, searched from several starting structures in PBEsol, corrected for its size, and set against HSE06's band edges", "program": "VASP 6.6.1, with our DFT code for the band edges and the permittivity, and pydefect 0.10.1 for the correction", "known_error": "Twenty donors' levels were 0.15 eV from measured ones on average, but the seven deeper than 0.1 eV were 0.4 off and the worst 1.4; formation energies were 0.5 eV off for Schottky and Frenkel pairs, nearly all in halides, and a like calculation of neutral oxygen vacancies was 0.8 eV off."}, "notes": ["Only the nearest neighbours are listed, so longer bonds may be left out.", "The remaining notes are on the crystal's structure and ground state.", "The gap in r²SCAN is typically 20 to 30% too narrow, by our tests."], "caution": "Some of these results are doubtful; see the notes after them.", "values": {"host_band_gap_eV": 1.88, "stable_charges": [1, 0], "transition_levels": [{"charges": "+1/0", "above_valence_band_eV": 1.51, "below_conduction_band_eV": 0.37}], "formation_energy_with_fermi_level_at_valence_band_top_eV": {"+1": 0.12, "0": 1.62, "-1": 3.74, "-2": 5.54, "-3": 7.63}, "formation_energy_with_fermi_level_in_mid_gap_eV": 1.05, "growth_for_these_energies": {"favours_the_defect": "most", "chemical_potentials_from_elements_at_0_K_eV": {"Sb": -0.04, "Sn": 0.0}, "in_equilibrium_with": ["the phases into which the crystal would decompose, in its place", "elemental Sn", "solid SnSb (structure by analogy)"]}, "unpaired_electrons": {"+1": 0, "0": 1}, "capture_of_a_carrier": {"charge_before": 0, "captures": "hole", "zero_phonon_line_eV": 1.51, "relaxation_energy_eV": 0.22, "mean_phonon_energy_meV": 35, "huang_rhys_factor": 6.1, "classical_barrier_to_nonradiative_capture_eV": 1.91, "emission_peak_if_radiative_eV": 1.29, "emission_width_at_300_K_eV": 0.27}}, "structure": {"cell": {"a": 5.613, "c": 11.34}, "sites": [["Mg", "2a", 0, 0, 0], ["Be", "2c", 0, 0.5, 0.25], ["Sn", "2b", 0, 0, 0.5], ["Sn", "2d", 0, 0.5, 0.75], ["P", "8g", 0.2251, 0.2739, 0.1346]], "relaxed_in": "r²SCAN", "starting_structure": "a calculated one from the Open Quantum Materials Database"}, "ground_state": {"method": "r²SCAN", "program": "our DFT code", "energy_above_hull_meV_per_atom": 30, "magnetic_order": "none"}, "notes_on_the_results": {"notes": ["Charges from +1 to −3 were calculated, in a supercell of 48 atoms whose images lie 10.5 Å apart. There, at one mean-value k-point, away from Γ, VASP relaxed 17 defect structures with PBEsol, and then, with r²SCAN, the best at each charge that the defect held. A relaxation stops, often at its first step in the second functional, once it is predicted to gain under 4 meV more in the first or 8 meV in the second, and that gain is counted. One that runs out of steps may have up to 50 meV left. The size correction (after Kumagai and Oba) uses a static permittivity of 11.4 to 11.7 by axis. Of two sites it is on the one that is lowest at a charge of +1, by 0.18 eV in PBEsol. Its other charges were started only there, and on another site its levels may differ.", "Aligned by the mean electrostatic potential, HSE06's valence-band top lies 0.28 eV below r²SCAN's, and its conduction-band bottom 0.14 eV above r²SCAN's, whose gap is 1.46 eV with the supercell's settings. These values leave out spin–orbit coupling, which narrows the ground state's gap by 0.02 eV. Unless it is said below, a deep level stays put while those edges move, so its depth changes by that edge's shift.", "No negative state was found to be stable in the gap (though the crossing (0/−2) lies only 0.08 eV inside the conduction band).", "At a charge of +1, it has 4 P at 2.51 Å, where Sn had 4 P at 2.51 Å. At a charge of 0, with one unpaired electron and 81% of the atoms' spin on four P and one Sb, it has 4 P at 2.59 Å, where Sn had 4 P at 2.51 Å.", "At a charge of −1 it or the atoms near it can rearrange, but the best such structure that was found misses being stable by 0.24 eV where it comes nearest: it has 4 P at 2.50 to 2.54 Å, where Sn had 4 P at 2.51 Å, and one P atom has moved 0.8 Å off its site, and two P have formed a bond of 2.28 Å.", "These energies put the crystal 30 meV per atom above its competing phases of other formulas, which is within the functional's error, so it is taken as level with them, which narrows the chemical potentials' range or fixes them.", "At a charge of 0 the defect can capture a hole from the valence-band top, which frees 1.51 eV. The atoms then move, by 1.4 amu^½ Å in mass-weighted distance, and give 0.22 eV to phonons, so the emission peaks at 1.29 eV. Of that relaxation, 0.04 eV is the correction for the cell's size, mostly for the ions' polarisation beyond it. The motion and its forces are only those within the cell. By the forces that set off that motion, the phonons' mean energy is 35 meV, and so the Huang–Rhys factor is 6.1. That makes the band 0.21 eV wide at half its height in the cold, and 0.27 eV at 300 K. The two states' parabolas cross 1.9 eV up, which is the classical barrier to capture without light. Any error in HSE06's gap passes into these energies. Stiff modes rule the phonons' mean energy, so the Huang–Rhys factor is a lower bound. In our tests in GaN, this method's emission peaks were 0.15 to 0.9 eV too low.", "These further numbers aren't settled. At a charge of 0 the search for a trapped electron found one that is bound by 0.47 eV, but only 23% of it lies on its leading atom. The distortion that traps the electron costs 0.27 eV, so that its light would peak at 1.13 eV."]}, "run_times": {"this_property": ["Our DFT code, r²SCAN single point (8 atoms, 4×4×4 k-mesh): 4 s on 4 vCPUs (AMD EPYC).", "Our DFT code, HSE06 single point with band energies (8 atoms, 75 k-points, bands at 3 k-points): 85 s on 16 vCPUs (Intel Xeon).", "Our DFT code, r²SCAN single point with band energies (8 atoms, 5×5×5 k-mesh, bands at 4 k-points): 6 s on 4 vCPUs (Intel Xeon 6975P-C).", "Our DFT code, r²SCAN DFPT Γ-point phonons, permittivity and Born charges with their ground state (8 atoms, 75 k-points, further k-points of its own for the field's response): 62 s on 4 vCPUs (Intel Xeon Platinum 8488C).", "pydefect, finite-size charge corrections, 24 runs: 2 to 4 s each on 4 vCPUs, summing to 58 s.", "Its runs, timed or not, include those on the perfect crystal, and any on an element, but not those behind its hull of competing phases."]}}